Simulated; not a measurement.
{"formula": "K2UBr2Cl4", "space_group": "C2/m", "property": "magnetic ground state among collinear orders", "method": {"name": "r²SCAN+U (U = 1 eV on uranium)", "program": "dft", "known_error": "On oxides and halides of Ce and uranium we have tested it on only two measured magnets, which are too few to give its error."}, "notes": ["The moments are spins alone, and a site's is that within a sphere whose radius is about 0.4 of its atom's shortest bond.", "The values with spin–orbit coupling rest on a further run, with no atom moved and the spins started along c. All the others leave it out. A small change in an actinide's spin doesn't show that the coupling matters little.", "The moments on uranium are the spins alone, without the orbital moment, which opposes the spin and is usually as large or larger. The real moments on uranium, and their order, may be quite different, or they may vanish.", "In our tests on UO₂, CeO₂ and CeF₃, the gap in r²SCAN+U was about 1 to 3 eV too narrow (against the measured gaps in Chen and Kaltsoyannis, J. Phys. Chem. C 126, 11426, 2022; Lukens et al., Chemical Science, 2023; and Itoh et al., Journal of Luminescence, 2009).", "With spin–orbit coupling a gap in r²SCAN+U is usually too narrow, so it needn't be nearer the real one than the gap without."], "caution": "Some of these results are doubtful; see the notes after them.", "values": {"magnetic_order": "ferromagnetic", "kind_of_order_is_decided_in_this_method": false, "net_moment_μB_per_formula_unit": 2.0, "magnetisation_T": 0.077, "site_moments_μB": {"U": 1.87}, "with_spin_orbit": {"sizes_of_spin_moments_μB": {"U": 1.76}, "net_spin_moment_μB_per_formula_unit": 1.9}, "without_it_on_the_same_k_points": {"sizes_of_spin_moments_μB": {"U": 1.87}, "net_spin_moment_μB_per_formula_unit": 2.0}}, "structure": {"cell": {"a": 13.25, "b": 7.296, "c": 7.614, "beta": 124.4}, "sites": [["K", "4i", 0.2443, 0, 0.7761], ["U", "2a", 0, 0, 0], ["Br", "4i", 0.2472, 0, 0.3471], ["Cl", "8j", 0.0558, 0.2495, 0.8208]], "relaxed_in": "r²SCAN+U (U = 1 eV on uranium)", "starting_structure": "a calculated one, made by putting other elements into a structure from the Materials Project or the Crystallography Open Database and relaxing it with the learned potential PET-OMat"}, "ground_state": {"method": "r²SCAN+U", "program": "dft", "energy_above_hull_meV_per_atom": 12}, "notes_on_the_results": {"notes": ["The magnetic order is undecided, since the lowest states are too close to rank with confidence. One of them has opposed spins and no net moment, and the values are for another. The spins lie 7.3 Å or more apart and hardly couple, so they would be paramagnetic at all but the lowest temperatures.", "This is the lowest state found from seven collinear starts. With the full k-points, and relaxed only where that promised a gain, the best other state, in which the share of U–U pairs that are opposed is none at 7.30 Å, none at 7.56 Å and all at 7.61 Å, lies within 0.1 meV per U of it.", "The electrons with a U may settle in several states, and this is the lowest that a search found in this cell."]}}